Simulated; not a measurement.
{"formula": "C20H10F6", "space_group": "C2/c", "property": "relaxed structure and formation energy", "method": {"name": "r²SCAN+rVV10", "program": "dft", "known_error": "On molecular and organic crystals with hydrogen in our tests, none with a Hubbard U, it put 14 formation energies 0.1 eV per atom below their measured enthalpies, and made volumes 5% too small, on average. Its competing phases and elements may have used any of our builds. Put on one zero, their energies agreed within 0.13 meV per atom in nine of ten, but about one magnetic run in fifty ended in another state."}, "notes": ["A learned potential took the relaxation's first steps, and DFT finished it. No distortion of lower symmetry was looked for, except any that an order of spins or orbitals brings, so the crystal may be unstable against one.", "The hull is built from a list of measured and predicted phases of these elements, in the same method. Most of those were relaxed by a learned potential and then loosely by DFT, which in a few left the potential's cell as it was.", "The formation energy leaves out zero-point energy, which matters with so much hydrogen.", "The cohesive energy is relative to free atoms, and not to free molecules.", "An organic compound can lie far above the hull and still keep, since its bonds change only over high barriers.", "The groups are judged by their atoms' distances, and leave out bonds to metals.", "A label such as C1 counts that element's sites, in the structure's order.", "The formation energy is relative to graphite, H₂ molecules and F₂ molecules.", "Our list of phases has no other structure of this formula, so none was compared.", "In a crystal of molecules, the gap in r²SCAN+rVV10 was typically 35 to 45% narrower than by G₀W₀ in our tests."], "structure": {"cell": {"a": 15.587, "b": 11.999, "c": 8.827, "beta": 118.56}, "sites": [["C", "4e", 0, 0.1027, 0.25], ["C", "4e", 0, 0.3332, 0.25], ["C", "8f", 0.039, 0.1603, 0.1612], ["C", "8f", 0.0388, 0.2758, 0.1605], ["C", "8f", 0.1373, 0.2278, 0.7865], ["C", "8f", 0.139, 0.3449, 0.7679], ["C", "8f", 0.1721, 0.1587, 0.705], ["C", "8f", 0.1756, 0.3907, 0.6686], ["C", "8f", 0.2118, 0.2026, 0.6022], ["C", "8f", 0.214, 0.3219, 0.584], ["C", "8f", 0.2477, 0.1341, 0.5174], ["H", "8f", 0.1076, 0.1933, 0.865], ["H", "8f", 0.1098, 0.3981, 0.8315], ["H", "8f", 0.1691, 0.069, 0.7163], ["H", "8f", 0.175, 0.4803, 0.6515], ["H", "8f", 0.2458, 0.0441, 0.531], ["F", "4e", 0, -0.0082, 0.25], ["F", "4e", 0, 0.4441, 0.25], ["F", "8f", 0.0772, 0.1045, 0.0773], ["F", "8f", 0.0759, 0.3312, 0.0746]], "relaxed_in": "r²SCAN+rVV10", "before_relaxation": {"source": "a measured one from the Crystallography Open Database", "space_group": "C2/c", "cell": {"a": 16.122, "b": 12.086, "c": 8.955, "beta": 118.39}, "sites": [["C", "4e", 0, 0.1177, 0.25], ["C", "4e", 0, 0.3437, 0.25], ["C", "8f", 0.0367, 0.1736, 0.1617], ["C", "8f", 0.0369, 0.2881, 0.1613], ["C", "8f", 0.14, 0.2165, 0.7804], ["C", "8f", 0.1416, 0.3335, 0.7678], ["C", "8f", 0.1737, 0.1517, 0.6976], ["C", "8f", 0.1766, 0.3826, 0.6733], ["C", "8f", 0.2127, 0.1987, 0.5979], ["C", "8f", 0.2143, 0.3179, 0.5858], ["C", "8f", 0.2482, 0.1347, 0.5117], ["H", "8f", 0.1143, 0.1878, 0.8456], ["H", "8f", 0.1166, 0.378, 0.8172], ["H", "8f", 0.1726, 0.069, 0.707], ["H", "8f", 0.1794, 0.4617, 0.6586], ["H", "8f", 0.2476, 0.056, 0.5235], ["F", "4e", 0, 0.0063, 0.25], ["F", "4e", 0, 0.4549, 0.25], ["F", "8f", 0.073, 0.118, 0.0767], ["F", "8f", 0.0727, 0.3426, 0.0753]]}}, "values": {"formation_energy_eV_per_atom": -0.301, "energy_above_hull_meV_per_atom": 294, "cohesive_energy_eV_per_atom": 5.38, "band_gap_eV": 2.33, "gap_is_direct": false, "least_direct_gap_eV": 2.37, "density_g_per_cm3": 1.67, "volume_Å3_per_atom": 10.07, "magnetic_order": "none", "covalent_groups_of_non_metals_per_formula_unit": {"C6F6": 1, "C14H10": 1}, "dimensions_of_bonding": 0, "is_polar": false, "nearest_neighbours_Å": {"C–H": 1.08, "C–F": 1.33, "C–C": 1.37}, "neighbours": {"C1, C2, C3 and C4": "1 F at 1.33 Å and 2 C at 1.39 Å", "C5, C6, C7, C8 and C11": "1 H at 1.08 to 1.09 Å and 2 C at 1.37 to 1.42 Å (C–C–C 120 to 122°)", "C9 and C10": "3 C at 1.40 to 1.44 Å", "H1, H2, H3, H4 and H5": "1 C at 1.08 to 1.09 Å", "F1, F2, F3 and F4": "1 C at 1.33 Å"}, "lowest_mixture_of_other_formulas": [{"formula": "C", "share_of_atoms": 0.528}, {"formula": "HF", "space_group": "Cmc2_1", "share_of_atoms": 0.333, "formation_energy_eV_per_atom": -1.678, "structure_is_from": "our own calculations"}, {"formula": "CH4", "space_group": "I-43m", "share_of_atoms": 0.139, "formation_energy_eV_per_atom": -0.258, "structure_is_from": "the Materials Project"}], "energy_above_that_mixture_meV_per_atom": 294}, "measured": ["Measured at 150 K: a = 16.122 Å, b = 12.086 Å, c = 8.955 Å and β = 118.39° (Collings et al., New Journal of Chemistry, 2002; COD 7050996). The relaxed volume is 5.5% smaller. In the measured cell, the relaxed fractional coordinates put every atom but H within 0.19 Å of its measured place, and every H within 0.32 Å. A measured place of H is often rough, above all where it was found with X-rays, which hardly see H and put it too near the atom that it is bonded to."], "notes_on_the_results": {"notes": ["Its volume ends 6% smaller than in the measured structure from which it began. The calculation leaves out thermal and zero-point expansion.", "The strongest bonds, judged by their lengths, form separate C₁₄H₁₀ and C₆F₆ groups, and the shortest contact between those is H–H at 2.39 Å. That joins two of one kind of part, and not parts of different kinds. Between atoms other than H it is F–F at 2.79 Å.", "No moments survive from a start with parallel spins.", "The band gap is indirect, from Γ to the zone-boundary point k = (0.5, 0.5, −0.5). The least direct gap lies at Γ. Here k is in the reciprocal axes of the conventional cell."]}, "run_times": {"relaxation_and_ground_state": ["The learned potential PET-MAD, first guess at the structure, which DFT may not use (72 atoms): 38 s on 4 vCPUs (AMD EPYC).", "r²SCAN+rVV10 single point (72 atoms, 16 k-points, spin-polarised): 28 s on 16 vCPUs (Intel Xeon).", "r²SCAN+rVV10 relaxation, 3 runs (72 atoms): from 17 s (18 k-points, 2 steps) to 48 s (16 k-points, 12 steps) on 16 vCPUs (Intel Xeon), summing to 92 s.", "r²SCAN+rVV10 single point with band energies, 2 runs (72 atoms, 18 k-points): 27 s (bands at 28 k-points) and 32 s (bands at 59 k-points) on 16 vCPUs.", "Together these used 50 vCPU-minutes."]}}